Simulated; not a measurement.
{"property": "how strain changes a hop's barrier", "host": "θ-Al2O3", "formula": "Al2O3", "defect": "an interstitial In", "symbol": "In_i", "method": "Plane-wave PAW DFT, in a supercell of 190 sites with one k-point away from Γ, Gaussian smearing of 0.01 eV and no symmetry, at 0 K and without vibrations, dispersion or spin–orbit coupling. The starts are the lowest form and the highest saddle of the lowest path for long-range travel that a search with elastic bands had found in r²SCAN, without strain and with an older build. r²SCAN relaxed the atoms to 0.005 eV/Å without strain, and to 0.01 at each strain of the series. The saddle, to twice those forces, came from a minimum-mode search that tested its curvature and order once but not its ends, and was mostly followed by relaxations across that mode and our own Newton steps along it. HSE06 and PBEsol each moved the atoms again, without strain. Each method has its own lattice and elastic constants, and its cutoff's middle is 570 eV in r²SCAN, 510 eV in HSE06 and 510 eV in PBEsol. Each relaxed cell was searched for lower electronic states. A strained one starts from the unstrained structure and magnetic order, so another form may come lower under strain. Dipoles come from the stress less the perfect supercell's, averaged over the defect's own symmetry. Charged formation energies have Kumagai and Oba's correction, with r²SCAN's static permittivity and its slope in the strain. Their dipoles take the band edge's own slope, in place of the program's estimated offset. A barrier is a plain difference of energies.", "known_error": "This kind missed its check against measurements. The main methods missed five measured migration volumes, all small, by 93% of their mean size on average. Only one was in a host with a gap, germanium, where r²SCAN has the right sign but over twice the size. No saddle's anisotropy was checked. A migration volume can depend on the supercell's size, mostly in oxides and Ge. In r²SCAN a larger supercell changed 13 of 77 migration volumes by over 10% and 0.5 Å³, with a median of 19% among those. Ten of them were among the 32 in oxides, and two among the five in Ge.", "definitions": "Strain and stress are positive in tension. The conventional cell's a lies along x and its b in the plane of x and y, and tensors are listed as xx, yy, zz, yz, xz and xy. The elastic dipole is minus the formation energy's slope in the strain, with the atoms' chemical potentials fixed. The relaxation volume is that energy's slope in the pressure, where 1 Å³ is 6.24 meV/GPa. It's the crystal's change of volume at a fixed number of sites. An atom's listed neighbours are only its nearest, and may leave out bonds that are over about a tenth longer. A charged defect's values depend on where its electrons go, and have the Fermi level tied to the valence band's top unless they name the conduction band. Where a strain splits either edge, dipoles and slopes take its mean. The barrier is the saddle's energy over the lowest form's, which needn't lie beside it, and leaves out the defect's formation. The migration dipole is the saddle's less the mean over the lowest form's orientations, and a positive migration volume means that pressure raises the barrier. Under biaxial strain the crystal is a film on the named plane with a free face, and under uniaxial stress a bar along the named direction with free sides, both by linear elasticity.", "notes": ["Another saddle on the path lay within 0.15 eV of this one, and could become the highest under strain.", "Another form lay within 0.15 eV of the lowest, and could fall below it under strain.", "This charge needn't be the stable one at a given Fermi level.", "Without strain, one such path runs only along one line, or any equivalent one, and the search found none as low that spreads further."], "host_crystal": {"space_group": "C2/m", "a_b_c_Å": {"r²SCAN": [11.809, 2.91, 5.621], "HSE06": [11.802, 2.908, 5.615], "PBEsol": [11.814, 2.919, 5.635]}, "β_in_r²SCAN_degrees": 104.1, "volume_per_atom_Å3": {"r²SCAN": 9.37, "HSE06": 9.35, "PBEsol": 9.42}, "bulk_modulus_GPa": {"r²SCAN": 203, "HSE06": 203, "PBEsol": 190}, "elastic_constants_in_r²SCAN_GPa": {"C11": 298, "C12": 123, "C13": 147, "C15": -30, "C22": 428, "C23": 71, "C25": 16, "C33": 444, "C35": 17, "C44": 83, "C46": 23, "C55": 113, "C66": 133}, "band_gap_eV": {"r²SCAN": 5.57, "HSE06": 6.6, "PBEsol": 4.55}, "gap_under_pressure_meV_per_GPa": {"r²SCAN": 44.9, "HSE06": 45.4, "PBEsol": 44.9}}, "lowest_form": {"charge": 1, "net_spin_μB": 0, "structure_in_r²SCAN": {"point_group_within_0.1_Å": "m", "in_words": "One In lies between the sites, with 3 O at 2.09 to 2.16 Å, 1 O at 2.42 Å, 2 Al at 2.46 to 2.58 Å and 2 Al at 2.87 Å. One Al lies between the sites, with 4 O at 1.72 to 1.85 Å and 1 In at 2.46 Å. One O lies between the sites, with 3 Al at 1.75 to 1.85 Å. A site of Al, which in the perfect crystal has 4 neighbours at a mean 1.76 Å, is empty, with 2 O at 1.92 Å and 1 O at 2.18 Å from its middle. A site of O, which in the perfect crystal has 3 neighbours at a mean 1.83 Å, is empty, with 2 Al at 2.06 to 2.07 Å from its middle. The host's other largest moves are Al by 0.51 Å, O by 0.39 Å, O by 0.32 Å and O by 0.31 Å.", "nearest_atoms_Å": ["Al -1.07 0.00 -0.58", "O -0.56 0.00 1.10", "In 1.38 -0.01 -0.34", "O -1.14 1.57 -1.29", "O -1.13 -1.56 -1.29", "Al -0.15 1.54 2.04", "Al -0.16 -1.54 2.05", "O -2.91 0.00 -0.35", "O 1.52 0.00 -2.43", "O 2.96 1.46 -0.46", "O 2.97 -1.46 -0.46", "O -2.01 -1.64 1.75", "O -2.00 1.64 1.75", "Al 3.40 0.01 -1.94", "Al 3.18 1.48 1.33", "Al 3.18 -1.47 1.34"]}, "Bader_charges_and_volumes_in_r²SCAN": "In +0.69 e and 17.2 Å³; Al +2.54 e and 3.2 Å³; O -1.74 e and 10.9 Å³; the perfect host's Al +2.59 e and 3.3 Å³; the perfect host's O -1.73 e and 13.4 Å³", "elastic_dipole_eV": {"r²SCAN": [42.7, 29.1, 37.7, 0.0, -10.9, 0.0], "HSE06": [42.7, 29.2, 37.6, 0.0, -10.6, 0.0], "PBEsol": [39.7, 27.6, 34.9, 0.0, -9.3, 0.0]}, "relaxation_volume_Å3": {"r²SCAN": 29.0, "HSE06": 29.1, "PBEsol": 28.9}, "relaxation_volume_with_the_Fermi_level_at_the_conduction_band_Å3": {"r²SCAN": 36.2, "HSE06": 36.4, "PBEsol": 36.1}}, "saddle": {"charge": 1, "net_spin_μB": 0, "structure_in_r²SCAN": {"point_group_within_0.1_Å": "1", "in_words": "One In lies between the sites, with 1 O at 1.98 Å, 2 O at 2.24 to 2.29 Å, 1 Al at 2.47 Å and 4 Al at 2.63 to 2.78 Å. One O lies between the sites, with 2 Al at 1.77 to 1.87 Å and 1 In at 1.98 Å. A site of O, which in the perfect crystal has 3 neighbours at a mean 1.83 Å, is empty, with 2 Al at 2.04 to 2.13 Å and 1 Al at 2.35 Å from its middle. The host's other largest moves are Al by 0.68 Å, O by 0.56 Å and O by 0.36 Å.", "nearest_atoms_Å": ["O 0.75 -0.62 0.21", "In -0.91 0.46 0.12", "Al 1.02 -0.01 1.85", "Al 0.61 -1.49 -1.43", "Al 0.49 1.80 -1.65", "O -2.60 1.66 0.93", "O -2.32 -1.20 0.83", "O 1.70 -1.57 2.10", "Al -2.78 1.67 -0.95", "Al -2.76 -1.32 -0.91", "Al -2.79 0.19 2.15"]}, "Bader_charges_and_volumes_in_r²SCAN": "In +0.63 e and 16.1 Å³; O -1.59 e and 11.7 Å³", "elastic_dipole_eV": {"r²SCAN": [31.4, 30.4, 25.7, -2.7, 5.8, -10.6], "HSE06": [31.0, 30.3, 25.0, -2.7, 5.9, -10.6], "PBEsol": [28.8, 27.8, 23.6, -2.1, 5.4, -9.6]}, "relaxation_volume_Å3": {"r²SCAN": 23.4, "HSE06": 23.2, "PBEsol": 23.2}, "relaxation_volume_with_the_Fermi_level_at_the_conduction_band_Å3": {"r²SCAN": 30.6, "HSE06": 30.5, "PBEsol": 30.4}}, "hop": {"largest_moves_between_its_ends": "O by (-0.7, -1.1, 1.1) Å, Al by (-0.6, -0.2, 0.9) Å and In by (0.1, 0.5, -0.7) Å", "barrier_eV": {"r²SCAN": 1.0, "HSE06": 1.05, "PBEsol": 0.88}, "migration_dipole_eV": {"r²SCAN": [-11.3, 1.3, -12.1, -2.7, 16.7, -10.6], "HSE06": [-11.7, 1.1, -12.7, -2.7, 16.5, -10.6], "PBEsol": [-10.9, 0.2, -11.3, -2.1, 14.7, -9.6]}, "migration_volume_Å3": {"r²SCAN": -5.6, "HSE06": -5.9, "PBEsol": -5.7}, "slopes_of_the_barrier": {"meV_per_%_of_biaxial_strain": {"(0 0 1)": {"r²SCAN": 6, "HSE06": 10, "PBEsol": 8}}, "meV_per_%_of_strain_under_uniaxial_stress": {"[1 0 0]": {"r²SCAN": 21, "HSE06": 25, "PBEsol": 17}}}, "classical_rates_with_an_assumed_prefactor_of_1e13_per_s": {"at_400_°C": {"log10_of_hops_per_s": {"r²SCAN": 5.5, "HSE06": 5.2, "PBEsol": 6.4}, "factor_at_1_GPa_of_pressure": {"r²SCAN": 1.8, "HSE06": 1.9, "PBEsol": 1.9}, "range_of_the_methods_in_decades": 1.3}}}, "agreement_of_the_methods": "Each of the defect's volumes and slopes has 3 methods. Of the 7 that aren't close to zero, they agree on every sign, and their range is a median 1% of the largest size.", "series_in_r²SCAN": {"hydrostatic_pressure": {"volume_change_%": [-1.5, 0.0, 1.5], "pressure_GPa": [3.14, 0.0, -2.97], "lowest_form": {"mean_distance_from_In_to_its_3_nearest_O_Å": [2.13, 2.138, 2.145]}, "saddle": {"mean_distance_from_In_to_its_1_nearest_O_Å": [1.981, 1.983, 1.986]}, "barrier_eV": [0.89, 1.002, 1.104]}, "biaxial_strain_on_(0 0 1)": {"strain_%": [-2.0, -1.0, 0.0, 1.0, 2.0], "stress_GPa": [-8.51, -4.3, 0.0, 4.27, 8.45], "volume_change_per_unit_strain": 1.5, "lowest_form": {"mean_distance_from_In_to_its_3_nearest_O_Å": [2.115, 2.126, 2.138, 2.15, 2.164]}, "saddle": {"mean_distance_from_In_to_its_1_nearest_O_Å": [1.966, 1.975, 1.983, 1.992, 2.004]}, "barrier_eV": [0.955, 0.987, 1.002, 0.999, 0.975]}, "uniaxial_stress_along_[1 0 0]": {"strain_%": [-1.0, 0.0, 1.0], "stress_GPa": [-2.09, 0.0, 2.14], "volume_change_per_unit_strain": 0.45, "lowest_form": {"mean_distance_from_In_to_its_3_nearest_O_Å": [2.134, 2.138, 2.142]}, "saddle": {"mean_distance_from_In_to_its_1_nearest_O_Å": [1.978, 1.983, 1.988]}, "barrier_eV": [0.977, 1.002, 1.019]}}, "run_times": ["r²SCAN relaxation and search for lower states of the perfect supercell, in the DFT code (190 atoms): 121 s on 8 vCPUs (AMD EPYC).", "r²SCAN relaxation and search for lower states, in the DFT code (191 atoms): 675 s on 8 vCPUs (Intel Xeon).", "r²SCAN relaxations and searches for lower states under strain of the perfect supercell, in the DFT code, 3 runs (190 atoms): 175 to 450 s each on 8 vCPUs (AMD EPYC).", "r²SCAN relaxations and searches for lower states under strain, in the DFT code (191 atoms): 3,211 s on 8 vCPUs (Intel Xeon).", "r²SCAN saddle search and search for lower states, in the DFT code (191 atoms): 2,261 s on 8 vCPUs (Intel Xeon).", "r²SCAN saddle searches and searches for lower states under strain, in the DFT code (191 atoms): 1,860 s on 8 vCPUs (AMD EPYC 9755).", "HSE06 relaxation and search for lower states of the perfect supercell, in the DFT code (190 atoms): 25 s on one H200.", "HSE06 relaxation and search for lower states, in the DFT code (191 atoms): 26 s on one H100.", "HSE06 saddle search and search for lower states, in the DFT code (191 atoms): 31 s on one H100.", "PBEsol relaxation and search for lower states of the perfect supercell, in the DFT code (190 atoms): 55 s on 8 vCPUs (AMD EPYC).", "PBEsol relaxation and search for lower states, in the DFT code (191 atoms): 103 s on 8 vCPUs (AMD EPYC).", "PBEsol saddle search and search for lower states, in the DFT code (191 atoms): 79 s on 8 vCPUs (AMD EPYC)."]}